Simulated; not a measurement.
{"formula": "K2FeAlB2P4O16(OH)2", "space_group": "P1", "property": "magnetic ground state among collinear orders", "method": {"name": "r²SCAN+U (U = 2.5 eV on Fe)", "program": "dft", "known_error": "On oxides and halides with a U in our tests, it told rightly whether a magnet has a net moment or is an antiferromagnet in 158 of 184, missed measured ordered moments by 0.3 μB on average, and gave an order to 10 of 11 that really have none. Its competing phases and elements may have used any of our builds. Put on one zero, their energies agreed within 0.13 meV per atom in nine of ten, but about one magnetic run in fifty ended in another state."}, "notes": ["The moments are spins alone, and a site's is that within a sphere whose radius is about 0.4 of its atom's shortest bond.", "A label such as O4 counts that element's sites, in the structure's order.", "In our tests on oxides, the gap in r²SCAN with a U missed measured ones by 0.5 eV on average, and was about as often too wide as too narrow."], "caution": "Some of these results are doubtful; see the notes after them.", "values": {"magnetic_order": "antiferromagnetic", "kind_of_order_is_decided_in_this_method": true, "net_moment_μB_per_formula_unit": 0.0, "site_moments_μB": {"Fe": [4.05, -4.05], "O4": [0.07, -0.07], "O5": [0.06, -0.06], "O10": [0.08, -0.08], "O13": [0.05, -0.05], "O17": [0.08, -0.08]}, "list_of_orders": [{"order": "the ground state's order (spins opposed in all of the Fe–Fe pairs at 5.10 Å, all at 8.08 Å and all at 8.26 Å)", "energy_meV_per_magnetic_atom": -1.9}, {"order": "spins opposed in all of the Fe–Fe pairs at 5.10 Å, none at 8.08 Å and all at 8.26 Å", "energy_meV_per_magnetic_atom": -1.9}, {"order": "spins opposed in all of the Fe–Fe pairs at 5.10 Å, all at 8.08 Å and none at 8.26 Å", "energy_meV_per_magnetic_atom": -1.9}, {"order": "spins opposed in all of the Fe–Fe pairs at 5.10 Å, none at 8.08 Å and none at 8.26 Å", "energy_meV_per_magnetic_atom": -1.9}, {"order": "parallel spins", "energy_meV_per_magnetic_atom": 0}]}, "structure": {"cell": {"a": 5.1, "b": 8.078, "c": 8.261, "alpha": 86.55, "beta": 80.58, "gamma": 86.55}, "sites": [["K", "1a", 0, 0, 0], ["K", "1a", 0.4486, 0.6517, 0.2289], ["Fe", "1a", 0.9879, 0.5196, 0.9286], ["Al", "1a", 0.4567, 0.1288, 0.3072], ["H", "1a", 0.2174, 0.5506, 0.6304], ["H", "1a", 0.2898, 0.208, 0.5946], ["B", "1a", 0.5978, 0.0624, 0.6673], ["B", "1a", 0.8523, 0.5936, 0.5602], ["P", "1a", 0.4991, 0.2611, 0.9343], ["P", "1a", 0.5217, 0.7474, 0.8138], ["P", "1a", 0.9255, 0.9138, 0.4161], ["P", "1a", 0.94, 0.3809, 0.3055], ["O", "1a", 0.0336, 0.5286, 0.6726], ["O", "1a", 0.1804, 0.9785, 0.3205], ["O", "1a", 0.2171, 0.3157, 0.3338], ["O", "1a", 0.2189, 0.3136, 0.9002], ["O", "1a", 0.2724, 0.6811, 0.9151], ["O", "1a", 0.4371, 0.1367, 0.5465], ["O", "1a", 0.4441, 0.93, 0.7649], ["O", "1a", 0.4809, 0.1286, 0.0762], ["O", "1a", 0.5944, 0.6517, 0.6522], ["O", "1a", 0.6514, 0.4087, 0.9642], ["O", "1a", 0.6611, 0.1815, 0.7784], ["O", "1a", 0.692, 0.9328, 0.321], ["O", "1a", 0.7525, 0.7371, 0.9097], ["O", "1a", 0.7664, 0.2471, 0.2709], ["O", "1a", 0.7857, 0.4652, 0.461], ["O", "1a", 0.8529, -0.0022, 0.5825], ["O", "1a", 0.9705, 0.5195, 0.1682], ["O", "1a", 0.9907, 0.726, 0.4536]], "relaxed_in": "r²SCAN+U (U = 2.5 eV on Fe)", "starting_structure": "a calculated one from the Materials Project"}, "ground_state": {"method": "r²SCAN+U", "program": "dft", "energy_above_hull_meV_per_atom": 0}, "notes_on_the_results": {"notes": ["By their coarse meshes of k-points, the list's energies can be several meV off.", "Spins are opposed in all of the Fe–Fe pairs at 5.10 Å. The spins form alternating (111) layers, 4.1 Å apart.", "This is the lowest state found from nine collinear starts. The list's distances and energies, per Fe, are from rougher runs with fewer k-points, on the structure relaxed from parallel spins. With the full k-points, and relaxed only where that promised a gain, this state lies 1.9 meV per Fe below parallel spins. Relaxing this order promised next to no gain, so its structure is the one to which the parallel start relaxed. The list leaves out further states, from 0.0 up."]}}